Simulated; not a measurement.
{"formula": "PS", "space_group": "P2_1/c", "property": "band gap under pressure", "method": {"name": "r²SCAN+rVV10, from cells of slightly less and more volume with the shape and atoms relaxed, at 0 K", "program": "dft", "known_error": "In our tests of r²SCAN on nine mostly stiff crystals without moments, the gap's dE/d ln V was on average 1.0 eV from the measured one and its dE/dP 7 meV per GPa, though a soft crystal's error per GPa can be many times that."}, "notes": ["Its molecules, chains or layers are only weakly bound to one another, so the modulus, and any slope per GPa, is rough.", "The remaining notes are on the crystal's structure and ground state.", "The gap in r²SCAN+rVV10 is typically 20 to 30% too narrow, by our tests."], "structure": {"cell": {"a": 10.85, "b": 7.05, "c": 11.09, "beta": 115.17}, "sites": [["P", "4e", 0.1695, 0.1983, 0.2424], ["P", "4e", 0.1734, 0.6307, 0.2985], ["P", "4e", 0.2672, 0.0014, 0.154], ["P", "4e", 0.3303, 0.6817, 0.9428], ["S", "4e", 0.1158, 0.714, 0.6176], ["S", "4e", 0.2032, 0.056, 0.4238], ["S", "4e", 0.3165, 0.0785, 0.7997], ["S", "4e", 0.432, 0.6038, 0.8246]], "relaxed_in": "r²SCAN+rVV10", "starting_structure": "a guess, made by putting other elements into another crystal's structure, and relaxing or resizing it with learned potentials"}, "values": {"gap_slope_with_pressure_meV_per_GPa": -205, "gap_slope_with_log_volume_eV": 2.34, "least_direct_gap_slope_with_log_volume_eV": 2.29, "hydrostatic_bulk_modulus_GPa": 11.4}, "ground_state": {"method": "r²SCAN+rVV10", "program": "dft", "energy_above_hull_meV_per_atom": 0, "band_gap_eV": 2.47, "magnetic_order": "none"}, "notes_on_the_results": {"notes": ["With 2% less and more volume (steps of 0.02 in ln V), and the shape and atoms relaxed, the pressure changes by +0.24 and −0.21 GPa, which is a bulk modulus of 11.4 GPa. Each 1% of volume changes a by 0.48%, b by 0.07% and c by 0.46%, and the angles too.", "The r²SCAN+rVV10 gap changes by −48 meV when squeezed and by +46 meV when stretched, so dE/d ln V is 2.34 eV and dE/dP is −205.5 meV per GPa.", "The least direct gap changes by −48 meV when squeezed and by +44 meV when stretched, so its dE/d ln V is 2.29 eV and its dE/dP is −201.8 meV per GPa."]}, "run_times": {"this_property": ["r²SCAN+rVV10 relaxation in a fixed cell, 9 runs (32 atoms, 48 k-points): from 14 s (3 steps) to 85 s (8 steps) on 16 vCPUs, summing to 5.9 min.", "r²SCAN+rVV10 single point with band energies, 3 runs (32 atoms, 18 k-points): from 10 s (bands at 28 k-points) to 58 s (bands at 34 k-points) on 16 vCPUs, summing to 90 s.", "Together these used 2.0 vCPU-hours."]}}